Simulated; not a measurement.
{"formula": "CdZn2S3", "space_group": "Cc", "property": "point defect", "of": {"defect": "Zn vacancy", "site": ["Zn", "4a", 0.0017, 0.2547, 0.5038]}, "method": {"name": "HSE06 supercell at one k-point, with the atoms held where r²SCAN left them after a search in PBEsol, and corrected for its size", "program": "VASP 6.6.1, with our DFT code for the band gap and the permittivities, and pydefect 0.10.1 for the correction", "known_error": "This sort of defect wasn't checked systematically, but donors' levels deeper than 0.1 eV were 0.3 eV from measured ones on average, and anion vacancies' 0.5 eV; it binds localised holes less deeply than our study in r²SCAN, by up to 2 eV in the widest gaps."}, "notes": ["At a charge of 0 or above, the vacancy's holes can bond the anions around it in many ways. So further starting structures brought those anions together, or moved one towards the empty site. The most promising new structures, if any, were also relaxed in r²SCAN, and count where it finds them clearly lower. A still lower one isn't ruled out.", "Only the nearest neighbours are listed, so longer bonds may be left out.", "The remaining notes are on the crystal's structure and ground state.", "The gap in r²SCAN is typically 20 to 30% too narrow, by our tests."], "caution": "Some of these results are doubtful; see the notes after them.", "values": {"host_band_gap_eV": 2.82, "stable_charges": [2, 0, -2], "transition_levels": [{"charges": "+2/0", "above_valence_band_eV": 0.64, "below_conduction_band_eV": 2.18}, {"charges": "0/-2", "above_valence_band_eV": 1.09, "below_conduction_band_eV": 1.73}]}, "structure": {"cell": {"a": 6.787, "b": 11.804, "c": 6.76, "beta": 109.08}, "sites": [["Cd", "4a", 0, 0.0869, 0], ["Zn", "4a", 0.0004, 0.417, 0.0028], ["Zn", "4a", 0.0017, 0.2547, 0.5038], ["S", "4a", 0.1053, 0.4185, 0.3696], ["S", "4a", 0.1357, 0.2625, 0.8717], ["S", "4a", 0.1386, 0.0947, 0.3946]], "relaxed_in": "r²SCAN", "starting_structure": "a calculated one from the Alexandria database"}, "ground_state": {"method": "r²SCAN", "program": "our DFT code", "energy_above_hull_meV_per_atom": 10, "magnetic_order": "none"}, "notes_on_the_results": {"notes": ["Charges from +4 to −2 were calculated, in a supercell of 48 atoms whose images lie 10.3 Å apart. There, at one mean-value k-point, away from Γ, VASP relaxed 42 defect structures with PBEsol, and then, with r²SCAN, the best at each charge that the defect held. A relaxation stops, often at its first step in the second functional, once it is predicted to gain under 4 meV more in the first or 8 meV in the second, and that gain is counted. One that runs out of steps may have up to 50 meV left. The size correction (after Kumagai and Oba) uses a static permittivity of 8.8 to 8.9 by axis. Of two sites it is on the one that is lowest at a charge of −2, by 0.05 eV in PBEsol. Its other charges were started only there, and on another site its levels may differ.", "VASP then ran HSE06 on seven of the defect's structures and on the perfect cell, with the atoms held. Those are the states that were stable in r²SCAN or might become so, and the hybrid hasn't tested any other charge. The valence-band top is the perfect cell's highest level, moved by r²SCAN's step from its k-point to the true top, and the gap of 2.8 eV is HSE06's by our DFT code.", "As the Fermi level rises through the gap, the defect's charge goes from +2 to 0, then −2. (+2/0) lies 0.64 eV above the valence-band top and 2.18 eV below the conduction-band bottom. It takes more than one electron at once (negative U), and there the charge +1 lies 0.34 eV higher. (0/−2) lies 1.09 eV above the valence-band top and 1.73 eV below the conduction-band bottom. It takes more than one electron at once (negative U), and there the charge −1 lies 0.18 eV higher.", "Counting from the valence-band top, the study from r²SCAN's energies, in the same gap, has (+2/0) at 0.55 eV; (0/−1) unsettled at 0.78 eV; (−1/−2) at 1.21 eV. That study's energy at a charge of −1 isn't plain r²SCAN's, whose self-interaction tends to spread a carrier. The trapped hole's energy is taken from its orbital, as calculated in the same structure without that carrier.", "At a charge of −2, its 4 nearest S (at first 2.33 to 2.36 Å away) move about 0.05 Å inwards. At a charge of 0, one S atom nearby moves 1.3 Å towards the site, and then has 1 S at 2.12 Å. At a charge of +2, one S atom nearby moves 2.1 Å, into the empty site, and then has 2 S at 2.10 Å.", "With self-interaction taken out, the study in r²SCAN traps a hole 1.21 eV from the valence-band top, at a charge of −1. Methods can differ by half an eV or more on such a carrier, even on one structure.", "HSE06 often makes so wide a gap too narrow, by a few tenths of an eV or, in the widest, by over 2 eV, so levels may lie further from one edge or both than is given, and one just inside the true gap may be missed."]}, "run_times": {"this_property": ["Our DFT code, r²SCAN single point (12 atoms, 36 k-points): 7 s on 4 vCPUs (AMD EPYC 9R45).", "Our DFT code, HSE06 single point (12 atoms, 36 k-points): 59 s on 16 vCPUs (AMD EPYC).", "Our DFT code, r²SCAN single point with band energies (12 atoms, 80 k-points, bands at 4 k-points): 21 s on 4 vCPUs (AMD EPYC).", "Our DFT code, r²SCAN DFPT Γ-point phonons, permittivity and Born charges with their ground state (12 atoms, 4×4×4 k-mesh, further k-points of its own for the field's response): 87 s on 16 vCPUs (AMD EPYC).", "pydefect, finite-size charge corrections, 51 runs: 2 to 4 s each on 4 vCPUs, summing to 2.2 min.", "Its runs, timed or not, include those on the perfect crystal, and the semilocal search for the defect's structures."]}}